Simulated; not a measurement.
{"material": "amorphous Zr₂₈Hf₂₇La₂₃Ti₂₂ oxide", "nominal_atomic_percent": {"Hf": 9.36, "La": 7.97, "O": 65.34, "Ti": 7.63, "Zr": 9.71}, "how_its_cells_were_made": "The learned potential PET-MAD-S 1.6 cooled 6 melts of about 100 atoms (starting temperature 4200 to 4500 K) at 94 to 280 K/ps, with its pressure corrected to DFT's, to 45% of their starting temperature, and then to 300 K in a few ps. VASP, in r²SCAN+rVV10 without spin, then relaxed each glass's atoms and volume at 0 K. Springs kept the hot anions from pairing. So fast a quench leaves more disorder than a real glass has, and the composition may really crystallise or unmix.", "cells": 6, "density": {"method": "The volume that VASP's r²SCAN+rVV10 gave after the learned potential's quench.", "known_error": "It was 4% from the measured density (root mean square) in 45 oxide glasses and dense films.", "g_per_cm3": 6.49}, "thermal_conductivity": {"method": "Calculated by the harmonic theory of Allen and Feldman, in r²SCAN+rVV10 without spin, by our plane-wave PAW DFT code. That relaxed each cell's atoms again at its volume, to 0.003 eV/Å, and found its force constants by perturbation theory, at 500 eV and Γ. They were interpolated to 4×4×4 wavevectors, with the long-ranged forces of the Born charges. A mode's diffusivity sums its couplings to the others by the heat flux, and we gave that sum's delta function a Gaussian's standard deviation of 1.1 meV, which is four spacings of the lower half of the modes. The modes have Bose–Einstein statistics, and the structure is frozen at every temperature. Anharmonicity, the long free paths of sound waves, any electrons' heat and a film's interfaces are left out.", "known_error": "It usually reads low, and it failed its check on films. For about 55 bulk oxide glasses at room temperature, it gave a median 0.8 of the measured value, and 0.65 to 1.1 for eight in ten. About a quarter of those were measured as diffusivities, which we multiplied by our own heat capacities. For 19 oxide and nitride films the median was 0.8 too, but that range was 0.5 to 1.6, and it predicted the changes between one laboratory's films no better than assuming none. In–Zn and In–Ga–Zn oxides read 0.45 to 0.75, and no oxide of Hf or Zr could be checked. Other temperatures are nearly unchecked, and the cold values can be much lower still, as Si₃N₄'s was at 100 K.", "numerical_tests": "In tests on three to fourteen oxide cells each, other k-points, a higher cutoff or HSE06 moved the value at 300 K by under 2%. Twice the atoms moved Al₂O₃'s by 2%, and SiO₂'s by −1 ± 8%. VASP's force constants, with our own sum, agreed within 3% in two cells.", "cautions": ["Some of these results are doubtful; see the notes after them."], "at_300_k_w_per_m_k": 0.858, "its_standard_error_over_the_cells": 0.01, "by_cell_at_300_k_w_per_m_k": {"1": 0.877, "2": 0.813, "3": 0.904, "4": 0.855, "5": 0.853, "6": 0.847}, "thermal_diffusivity_at_300_k_mm2_per_s": 0.35, "by_temperature_w_per_m_k": {"100 K": 0.415, "150 K": 0.582, "200 K": 0.707, "250 K": 0.795, "300 K": 0.858, "400 K": 0.936, "500 K": 0.979, "600 K": 1.0}, "notes_on_the_results": {"cautions": ["In cells 3 and 4, some interpolated modes away from Γ are imaginary, and are left out."]}}, "minimum_thermal_conductivity": {"method": "Cahill and Pohl's formula, for comparison, with the speeds of sound from Voigt's averages of VASP's r²SCAN+rVV10 elastic constants. For those a learned potential proposed how the ions follow a strain.", "known_error": "For about 75 oxides and nitrides, the value at 300 K was a median 1.0 times the measured one, and 0.7 to 1.6 for eight in ten. Such cells' Young's moduli average about a fifth under the measured ones, so the speeds are probably a tenth low.", "longitudinal_and_transverse_speeds_km_per_s": [5.24, 2.69], "at_300_k_w_per_m_k": 0.95, "at_high_temperature_w_per_m_k": 1.1}, "thermodynamics": {"method": "Our harmonic sums over the same r²SCAN+rVV10 modes of our DFT code, at constant volume.", "known_error": "They weren't checked against measurements. They leave out anharmonicity, expansion, the glass transition and the configurational entropy.", "heat_capacity_j_per_g_k": {"100 K": 0.157, "150 K": 0.238, "200 K": 0.3, "250 K": 0.345, "300 K": 0.378, "400 K": 0.419, "500 K": 0.442, "600 K": 0.456}, "vibrational_entropy_at_300_k_j_per_k_and_mole_of_atoms": 20.3, "zero_point_energy_mev_per_atom": 65.9}, "vibrations": {"method": "Our sums over the same harmonic r²SCAN+rVV10 modes and Allen–Feldman diffusivities of our DFT code, with the cells pooled. A participation ratio is 1 where all atoms share a mode's energy equally.", "known_error": "They weren't checked against measurements. In four cells of various glasses, VASP's wavenumbers agreed within about 5 cm⁻¹ (root mean square). So small a cell describes the lowest band poorly, and overstates a localised mode's participation ratio.", "columns": ["per cent of the modes", "their mean diffusivity in mm²/s", "per cent of the conductivity at 300 K", "their mean participation ratio at Γ", "per cent of the infrared intensity at Γ, by the Born charges of every cell"], "by_wavenumber_per_cm": {"0 to 50": [1.8, 0.887, 5.8, 0.18, 0.2], "50 to 100": [7.7, 0.497, 14.1, 0.22, 1.0], "100 to 150": [9.6, 0.402, 14.0, 0.27, 2.1], "150 to 200": [8.8, 0.341, 10.4, 0.35, 4.6], "200 to 250": [8.7, 0.304, 8.9, 0.41, 8.6], "250 to 300": [8.4, 0.298, 8.0, 0.42, 10.3], "300 to 350": [8.3, 0.31, 7.9, 0.39, 12.8], "350 to 400": [7.7, 0.32, 7.0, 0.39, 12.4], "400 to 450": [7.3, 0.317, 6.1, 0.38, 12.4], "450 to 500": [6.9, 0.293, 5.0, 0.34, 9.4], "500 to 550": [6.1, 0.293, 4.0, 0.31, 8.3], "550 to 600": [5.0, 0.309, 3.2, 0.29, 5.7], "600 to 650": [3.7, 0.296, 2.0, 0.28, 4.4], "650 to 700": [3.1, 0.295, 1.5, 0.28, 3.0], "700 to 750": [3.3, 0.26, 1.3, 0.24, 1.9], "750 to 800": [2.5, 0.193, 0.6, 0.15, 1.6], "800 to 850": [1.1, 0.143, 0.2, 0.08, 0.9], "850 to 900": [0.2, 0.094, 0.0, 0.03, 0.3], "900 to 950": [0.1, 0.043, 0.0, 0.02, 0.1]}}, "dielectric_response": {"method": "Perturbation theory in r²SCAN+rVV10 by our DFT code, on a shifted 2×2×2 mesh, with the ions' part from the harmonic modes at Γ. One soft mode can dominate that part in a cell, so these are medians over every cell.", "known_error": "These weren't themselves checked against measurements. In 356 oxide cells both constants were a median 2% above those of a method in VASP, whose static constant erred by about 25% against measured oxides. That one was 1.6 to 1.8 times too high for five of nine films with much La or Zr, and only 0.4 to 0.6 of the four highest measured constants, those of Nb₂O₅, SrTa₂O₆, LaLuO₃ and a bismuth borate.", "electronic_dielectric_constant": 4.58, "static_dielectric_constant": 23.4, "mean_born_charges_e": {"Hf": 4.98, "La": 4.36, "O": -2.56, "Ti": 4.67, "Zr": 5.13}}, "notes_on_the_results": {"remarks": ["1 of the 6 melts showed Bragg peaks at first, and ended amorphous only when cooled again, faster."]}, "run_times": ["r²SCAN+rVV10 relaxation, perturbation theory with a field and Allen–Feldman sums in our DFT code, 6 runs (98 to 101 atoms): 652 to 796 s each on 16 vCPUs (AMD EPYC)."]}